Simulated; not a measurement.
{"formula": "ZnGa2Al4", "space_group": "R-3m", "property": "optical response and colour of a metal", "method": {"name": "r²SCAN", "program": "dft", "known_error": "In our tests on 21 metals, its reflectance near 633 nm missed the measured one by 4 percentage points in the median, but by 19 to 28 in copper, TiN and AuAl₂, and in an earlier test by 38 in VN."}, "notes": ["The spectrum is that of independent particles, without local fields or spin–orbit coupling. The free electrons' damping isn't calculated, but taken as 0.1 eV. The transitions between bands are smeared by 0.1 eV, and their lifetimes, which would smooth peaks and dips, are left out.", "A reflectance is a flat surface's at normal incidence, and the colour is that of its mirror reflection in daylight. They and ε are means over polarisations. The film is free-standing and has that mean ε, and the sunlight is AM1.5G. The sphere is far smaller than the wavelength, and a value for a range is a mean over photon energy.", "The lowest plasmon is taken as the first energy at which ε₁ rises through zero with an ε₂ under 2, or under 5 if that zero is sharp. The strongest peak of energy loss can lie far higher. Over 8 eV ε₁ often grazes zero, so the plasmon can be many eV wide, and another zero could have counted. Its energy hasn't been tested against measurement."], "values": {"unscreened_plasma_energy_of_free_electrons_eV": 10.78, "polarisation_of_plasmon_and_onset": "none, as they are those of the mean ε", "lowest_plasmon_eV": 14.89, "interband_onset_eV": null, "reflectance_percent": {"450 nm": 91, "550 nm": 91, "633 nm": 90, "650 nm": 90}, "permittivity_at_633_nm": {"ε1": -59, "ε2": 27}, "interband_ε2": {"0.5 eV": 184, "0.75 eV": 122, "1 eV": 62, "1.25 eV": 45, "1.5 eV": 39, "2 eV": 23, "3 eV": 6.8, "5 eV": 1.2}, "plasmonic_quality_−ε1/ε2_at_633_nm": 2.2, "colour_CIELAB": {"L*": 96, "a*": 0, "b*": 0, "C*": 0}, "sunlight_absorbed_by_an_opaque_piece_percent": 9, "daylight_through_a_10_nm_film_percent": 8, "width_of_hyperbolic_range_eV": 0.0, "absorption_of_a_small_sphere_in_water_um2_per_um3": {"400 to 700 nm": 2.5, "700 to 1350 nm": 0.77}, "mean_interband_ε2_from_800_to_2500_nm": 80}, "structure": {"cell": {"a": 2.86, "c": 47.523}, "sites": [["Zn", "3a", 0, 0, 0], ["Ga", "6c", 0, 0, 0.4275], ["Al", "6c", 0, 0, 0.1427], ["Al", "6c", 0, 0, 0.2872]], "relaxed_in": "r²SCAN", "starting_structure": "a calculated one from the Alexandria database"}, "ground_state": {"method": "r²SCAN", "program": "dft", "energy_above_hull_meV_per_atom": 65, "magnetic_order": "none"}, "notes_on_the_results": {"notes": ["With the transitions between bands, the lowest plasmon lies at 14.89 eV, where the mean ε₁ rises through zero and ε₂, with the free electrons' part, is 0.13.", "The mean ε₂ of the transitions between bands is already over 1 at 0.3 eV, the lowest energy that is looked at, so no onset is given. A clear window, in which it stays under 1 just above the plasmon, is looked for only where the plasmon lies under 5 eV.", "The absorption of a small sphere of it in water has no strong, clear peak between 0.5 and 5 eV, but rises to 20 μm² per μm³ by 5 eV. The sphere's plasmon needs ε₁ near −3.5 and a small ε₂."]}, "run_times": {"this_property": ["r²SCAN single point with independent-particle optics (7 atoms, 625 k-points, 64 bands, k·p interpolation between the k-points): 67 s on 4 vCPUs (AMD EPYC)."]}}